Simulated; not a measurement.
{"formula": "BaCaPtO3", "space_group": "C2/m", "property": "infrared spectrum", "method": {"name": "r²SCAN, from the harmonic vibrations at Γ and the Born charges", "program": "dft", "known_error": "In our tests of r²SCAN on 200 measured infrared and Raman lines of 41 crystals, half of the frequencies were within 1.6% and nine in ten within 7%, soft ones worst, but no intensity was compared with a measurement."}, "notes": ["By symmetry, the optical modes are 12Ag + 6Bg, seen in Raman spectra alone; and 5Au + 10Bu, seen in infrared spectra alone.", "Only a few kinds of bond are examined in naming a mode's motion, so it may also stretch others.", "The lines are at their harmonic, transverse frequencies. Stability away from Γ wasn't calculated. Intensities are areas, averaged over directions and for a mole of the formula as it's written. A relative one has the largest as 100, and is null where symmetry forbids the line. Brackets give the direction of the field that is absorbed. Only the main shares of the kinetic energy are given.", "The values leave out spin–orbit coupling.", "The remaining notes are on the crystal's structure and ground state.", "In our tests on compounds of Rh, Ir, Pd, Pt or Au with oxygen or a halogen, the gap in r²SCAN was typically 30 to 50% narrower than HSE06's, which may itself be too wide."], "caution": "Some of these results are doubtful; see the notes after them.", "values": {"infrared_active_lines": 15, "strongest_line_cm-1": 473, "its_intensity_km_per_mol": 1387, "total_intensity_km_per_mol": 4235, "highest_polar_longitudinal_frequency_cm-1": 730, "lines": [{"frequency_cm-1": 74, "symmetry": "Bg", "relative_intensity": null, "raman_active": true, "kinetic_energy": "Pt 50%, Ba 36%"}, {"frequency_cm-1": 81, "symmetry": "Bg", "relative_intensity": null, "raman_active": true, "kinetic_energy": "Ba 52%, Pt 35%"}, {"frequency_cm-1": 83, "symmetry": "Ag", "relative_intensity": null, "raman_active": true, "kinetic_energy": "Pt 73%, Ba 19%"}, {"frequency_cm-1": 92, "symmetry": "Au (∥ b)", "relative_intensity": 0, "raman_active": false, "kinetic_energy": "Ba 62%, Ca 22%"}, {"frequency_cm-1": 95, "symmetry": "Ag", "relative_intensity": null, "raman_active": true, "kinetic_energy": "Ba 81%"}, {"frequency_cm-1": 110, "symmetry": "Ag", "relative_intensity": null, "raman_active": true, "kinetic_energy": "Pt 85%"}, {"frequency_cm-1": 113, "symmetry": "Bu (⊥ b)", "relative_intensity": 11, "raman_active": false, "kinetic_energy": "Ba 50%, Pt 42%"}, {"frequency_cm-1": 115, "symmetry": "Au (∥ b)", "relative_intensity": 18, "raman_active": false, "kinetic_energy": "Ca 68%, Pt 22%"}, {"frequency_cm-1": 124, "symmetry": "Bu (⊥ b)", "relative_intensity": 4, "raman_active": false, "kinetic_energy": "Ba 63%, Pt 18%"}, {"frequency_cm-1": 124, "symmetry": "Bg", "relative_intensity": null, "raman_active": true, "kinetic_energy": "Ca 87%"}, {"frequency_cm-1": 145, "symmetry": "Ag", "relative_intensity": null, "raman_active": true, "kinetic_energy": "Ba 65%, Ca 18%"}, {"frequency_cm-1": 162, "symmetry": "Ag", "relative_intensity": null, "raman_active": true, "kinetic_energy": "O 92%"}, {"frequency_cm-1": 181, "symmetry": "Bu (⊥ b)", "relative_intensity": 6, "raman_active": false, "kinetic_energy": "Ca 57%, Pt 26%"}, {"frequency_cm-1": 202, "symmetry": "Ag", "relative_intensity": null, "raman_active": true, "kinetic_energy": "O 48%, Ca 27%, Ba 21%"}, {"frequency_cm-1": 215, "symmetry": "Bu (⊥ b)", "relative_intensity": 1, "raman_active": false, "kinetic_energy": "Ca 47%, O 37%"}, {"frequency_cm-1": 235, "symmetry": "Bg", "relative_intensity": null, "raman_active": true, "kinetic_energy": "O 97%"}, {"frequency_cm-1": 236, "symmetry": "Bu (⊥ b)", "relative_intensity": 18, "raman_active": false, "kinetic_energy": "O 91%"}, {"frequency_cm-1": 246, "symmetry": "Au (∥ b)", "relative_intensity": 0, "raman_active": false, "kinetic_energy": "O 99%"}, {"frequency_cm-1": 248, "symmetry": "Ag", "relative_intensity": null, "raman_active": true, "kinetic_energy": "Ca 53%, O 45%"}, {"frequency_cm-1": 264, "symmetry": "Ag", "relative_intensity": null, "raman_active": true, "kinetic_energy": "Ca 83%"}, {"frequency_cm-1": 269, "symmetry": "Bu (⊥ b)", "relative_intensity": 13, "raman_active": false, "kinetic_energy": "O 83%, Ca 17%"}, {"frequency_cm-1": 290, "symmetry": "Au (∥ b)", "relative_intensity": 18, "raman_active": false, "kinetic_energy": "O 91%"}, {"frequency_cm-1": 312, "symmetry": "Bu (⊥ b)", "relative_intensity": 5, "raman_active": false, "kinetic_energy": "O 89%"}, {"frequency_cm-1": 313, "symmetry": "Bg", "relative_intensity": null, "raman_active": true, "kinetic_energy": "O 94%"}, {"frequency_cm-1": 324, "symmetry": "Ag", "relative_intensity": null, "raman_active": true, "kinetic_energy": "O 99%"}, {"frequency_cm-1": 332, "symmetry": "Bu (⊥ b)", "relative_intensity": 13, "raman_active": false, "kinetic_energy": "O 67%, Ca 30%"}, {"frequency_cm-1": 376, "symmetry": "Ag", "relative_intensity": null, "raman_active": true, "kinetic_energy": "O 92%"}, {"frequency_cm-1": 473, "symmetry": "Bu (⊥ b)", "relative_intensity": 100, "raman_active": false, "kinetic_energy": "O 91%", "motion": "stretches Pt–O"}, {"frequency_cm-1": 509, "symmetry": "Ag", "relative_intensity": null, "raman_active": true, "kinetic_energy": "O 91%", "motion": "stretches Pt–O"}, {"frequency_cm-1": 571, "symmetry": "Bu (⊥ b)", "relative_intensity": 5, "raman_active": false, "kinetic_energy": "O 99%", "motion": "stretches Pt–O"}, {"frequency_cm-1": 578, "symmetry": "Ag", "relative_intensity": null, "raman_active": true, "kinetic_energy": "O 100%", "motion": "stretches Pt–O"}, {"frequency_cm-1": 640, "symmetry": "Bg", "relative_intensity": null, "raman_active": true, "kinetic_energy": "O 91%", "motion": "stretches Pt–O"}, {"frequency_cm-1": 646, "symmetry": "Au (∥ b)", "relative_intensity": 92, "raman_active": false, "kinetic_energy": "O 92%", "motion": "stretches Pt–O"}]}, "structure": {"cell": {"a": 13.227, "b": 3.959, "c": 7.354, "beta": 105.84}, "sites": [["Ba", "4i", 0.1439, 0, 0.076], ["Ca", "4i", 0.1497, 0, 0.5693], ["Pt", "4i", 0.4977, 0, 0.7336], ["O", "4i", -0.0006, 0, 0.3041], ["O", "4i", 0.335, 0, 0.6466], ["O", "4i", 0.3418, 0, 0.1931]], "relaxed_in": "r²SCAN", "starting_structure": "a calculated one from the Alexandria database"}, "ground_state": {"method": "r²SCAN", "program": "dft", "energy_above_hull_meV_per_atom": 59, "magnetic_order": "none"}, "notes_on_the_results": {"notes": ["The second strongest line, at 646 cm⁻¹, is 92% as strong as the strongest, so a small error could make them change places.", "The Born charges, as means over directions and each element's atoms, are 2.87 for Ba, 2.67 for Ca, 1.19 for Pt and −2.24 for O. A line's dipole needn't follow from the mean Born charges, since their principal values run from −1.24 to 2.75 for Pt and from −4.46 to −1.05 for O."]}, "run_times": {"this_property": ["r²SCAN DFPT Γ-point phonons, permittivity and Born charges with their ground state (12 atoms, 128 k-points, further k-points of its own for the field's response): 2.0 min on 16 vCPUs (Intel Xeon)."]}}